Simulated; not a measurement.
{"formula": "EuGa2Se4", "space_group": "Cccm", "property": "altermagnetism and spin splitting", "method": {"name": "r²SCAN+rVV10", "program": "dft", "known_error": "Its classing of a given order agreed with a second analysis for all 137 antiferromagnets in our tests, so it is as sure as the calculated order and structure."}, "notes": ["These values belong to the calculated collinear order, which may well not be the real one, and another order would have others.", "The remaining notes are on the crystal's structure and ground state.", "A real form can lie above another if it is made at high pressure or temperature. DFT can also misrank two forms, as r²SCAN puts rutile above anatase, and hcp Co above bcc.", "r²SCAN can make the volume of a compound of divalent Eu 5% too small.", "r²SCAN puts europium's filled 4f states too high, so the real gap may be much wider than r²SCAN's.", "r²SCAN+rVV10 can choose the wrong magnetic order, or give one to a crystal that really has none."], "caution": "The crystal's structure or ground state is in some doubt; see the notes after the results.", "structure": {"cell": {"a": 6.267, "b": 10.717, "c": 10.775}, "sites": [["Eu", "4a", 0, 0, 0.25], ["Ga", "8l", 0.0014, 0.2615, 0], ["Se", "8k", 0.25, 0.25, 0.1717], ["Se", "8l", 0.2337, 0.9213, 0]], "relaxed_in": "r²SCAN+rVV10", "starting_structure": "a calculated one from the Materials Project"}, "values": {"is_altermagnet": false, "largest_spin_moment_within_a_sphere_μB": 6.9}, "ground_state": {"method": "r²SCAN+rVV10", "program": "dft", "energy_above_hull_meV_per_atom": 7, "magnetic_order": "antiferromagnetic", "kind_of_order_is_decided_in_this_method": false}, "notes_on_the_results": {"notes": ["In the calculated order, spins are opposed in all of the Eu–Eu pairs at 5.39 Å and in all at 6.21 Å. The real crystal's pattern can be another.", "It isn't an altermagnet, since a translation takes one spin's atoms to the other's, which makes the two spins' bands the same at every k-point. None of the orders that were searched is one.", "The remaining notes are on the crystal's structure and ground state.", "The crystal lies 7 meV per atom above another structure of this formula, a measured one (COD 1537039) in space group Fddd.", "The magnetic order is undecided, since the lowest states are too close to rank with confidence."]}}